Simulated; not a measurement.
{"formula": "Y2Pd4ZnAl3", "space_group": "P-4m2", "property": "Bader charges", "method": {"name": "r²SCAN, with Bader's analysis of the density", "program": "our DFT code", "known_error": "In our tests on over 100 crystals, our DFT code's and VASP's mean charges of an element differed by 0.01 e in the median, and by about 0.3 e at most, in perchlorates, where our DFT code's match a calculation with all the electrons."}, "notes": ["Sites are numbered by element in the order of the structure's list, and are given only where an element's atoms differ by 0.05 e or more.", "A Bader charge is not an oxidation state: in a salt it's usually smaller, and in an alloy it also counts how the atoms share the space.", "Our own script averages the atoms' charges, and gives any maximum of the density on a bond between two like atoms of a non-metal or metalloid to those atoms.", "Electrons between the atoms, as in an electride, count as an atom's unless the density has a maximum there."], "structure": {"cell": {"a": 4.212, "c": 10.334}, "sites": [["Y", "2g", 0, 0.5, 0.25], ["Pd", "1a", 0, 0, 0], ["Pd", "1b", 0.5, 0.5, 0], ["Pd", "2g", 0, 0.5, 0.6371], ["Zn", "1c", 0.5, 0.5, 0.5], ["Al", "1d", 0, 0, 0.5], ["Al", "2g", 0, 0.5, 0.8737]], "relaxed_in": "r²SCAN", "starting_structure": "a calculated one from the Alexandria database"}, "values": {"mean_charges_e": {"Y": 1.78, "Pd": -2.02, "Zn": 0.05, "Al": 1.49}, "charges_of_unlike_sites_e": {"Pd1": -1.82, "Pd2": -1.82, "Pd3": -2.22, "Al1": 1.38, "Al2": 1.54}, "mean_basin_volumes_Å3": {"Y": 16.2, "Pd": 27.0, "Zn": 15.3, "Al": 9.3}}, "ground_state": {"method": "r²SCAN", "program": "our DFT code", "energy_above_hull_meV_per_atom": 54, "magnetic_order": "none"}, "run_times": {"this_property": ["Our DFT code, r²SCAN single point with Bader charges (10 atoms, 486 k-points): 43 s on 4 vCPUs (AMD EPYC)."]}}